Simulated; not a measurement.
{"formula": "Sc11Nb3O24", "space_group": "P1", "property": "Seebeck coefficient against doping and temperature", "of": {"carriers": "holes"}, "method": {"name": "Boltzmann equation at a constant relaxation time, on r²SCAN's bands with spin–orbit coupling", "program": "The DFT code and BoltzTraP2 26.3.1", "known_error": "In our only tests with gaps over 1 eV in r²SCAN, on three oxides and TiCoSb, whose gaps reach 2.2 eV, it fell short of all 14 measured coefficients, typically by a third."}, "notes": ["BoltzTraP2 interpolated the bands from 84 k-points that symmetry leaves distinct, and misses further points near the edges by about 3 meV.", "Each mass is that of one parabolic band with as many holes and the same conductivity or Seebeck coefficient.", "The values without an axis are for grains of all orientations side by side. In so low a symmetry the axes are the conductivity's principal ones, which are found anew at each doping and temperature.", "While one sign of carrier conducts, the coefficient depends on how the relaxation time changes with energy, and not on its length. The second set of values has scattering in proportion to the density of states, which in doped crystals missed measurements by more, nearly always falling short, and sometimes had the wrong sign.", "Doping only moves the Fermi level in the static crystal's bands, which is crude at 10²¹ per cm³. Phonon drag and polarons are left out, and whether the crystal can be so doped or so heated isn't calculated.", "The remaining notes are on the crystal's structure and ground state.", "In a wide-gap oxide of Ti, V, Nb, Ta, Mo or W, the gap in r²SCAN is typically 0 to 15% below the measured edge of absorption, by our tests."], "caution": "Some of these results are doubtful; see the notes after them.", "values": {"net_doping_per_cm3": [1e+18, 1e+19, 1e+20, 1e+21], "seebeck_coefficient_microvolt_per_K": {"300 K": [684, 487, 296, 131], "600 K": [775, 577, 379, 186], "900 K": [815, 617, 418, 222]}, "seebeck_coefficient_with_scattering_by_density_of_states_microvolt_per_K": {"300 K": [566, 369, 181, 59], "600 K": [696, 497, 301, 122], "900 K": [756, 558, 360, 168]}, "seebeck_coefficient_by_axis_microvolt_per_K": {"best conducting": {"300 K": [676, 478, 287, 117], "600 K": [760, 562, 364, 170], "900 K": [800, 601, 403, 205]}, "second": {"300 K": [697, 499, 310, 158], "600 K": [797, 598, 401, 207], "900 K": [832, 633, 435, 237]}, "third": {"300 K": [714, 516, 326, 159], "600 K": [806, 608, 410, 218], "900 K": [845, 647, 448, 252]}}, "conductivity_over_relaxation_time_1e18_per_ohm_m_s": {"300 K": [0.0075, 0.074, 0.71, 5.5], "600 K": [0.0044, 0.044, 0.43, 3.8], "900 K": [0.003, 0.03, 0.29, 2.7]}, "conductivity_over_relaxation_time_by_axis_1e18_per_ohm_m_s": {"best conducting": {"300 K": [0.016, 0.16, 1.5, 11], "600 K": [0.0084, 0.084, 0.82, 7.0], "900 K": [0.0053, 0.052, 0.52, 4.6]}, "second": {"300 K": [0.0039, 0.039, 0.38, 3.1], "600 K": [0.0027, 0.027, 0.27, 2.5], "900 K": [0.002, 0.02, 0.2, 1.9]}, "third": {"300 K": [0.0028, 0.028, 0.27, 2.3], "600 K": [0.0021, 0.021, 0.21, 1.9], "900 K": [0.0016, 0.016, 0.16, 1.5]}}, "fermi_level_below_the_valence_band_top_eV": {"300 K": [-0.14, -0.08, -0.02, 0.06], "600 K": [-0.35, -0.23, -0.11, 0.02], "900 K": [-0.59, -0.41, -0.23, -0.05]}, "conductivity_mass_in_electron_masses": {"300 K": [3.8, 3.8, 4.0, 5.2], "600 K": [6.4, 6.4, 6.5, 7.4], "900 K": [9.5, 9.5, 9.6, 11]}, "seebeck_mass_in_electron_masses": {"300 K": [4.4, 4.4, 4.6, 5.0], "600 K": [4.4, 4.4, 4.4, 4.2], "900 K": [4.0, 4.0, 4.0, 3.8]}, "highest_power_factor_over_relaxation_time_1e10_W_per_m_K2_s": {"300 K": 9.8, "600 K": 13, "900 K": 13}, "doping_at_that_power_factor_per_cm3": {"300 K": 6e+20, "600 K": 1e+21, "900 K": 1e+21}, "seebeck_coefficient_at_that_power_factor_microvolt_per_K": {"300 K": 162, "600 K": 189, "900 K": 222}, "gap_of_these_bands_eV": 3.72}, "structure": {"cell": {"a": 7.866, "b": 7.887, "c": 7.921, "alpha": 71.33, "beta": 72.25, "gamma": 72.31}, "sites": [["Sc", "1a", 0, 0, 0], ["Sc", "1a", 0.02, 0.7955, 0.6767], ["Sc", "1a", 0.1776, 0.3567, 0.8835], ["Sc", "1a", 0.2123, 0.1602, 0.5556], ["Sc", "1a", 0.3159, 0.971, 0.2177], ["Sc", "1a", 0.4994, 0.4954, 0.4864], ["Sc", "1a", 0.5347, 0.2833, 0.176], ["Sc", "1a", 0.6789, 0.8613, 0.3817], ["Sc", "1a", 0.7099, 0.6495, 0.0634], ["Sc", "1a", 0.8231, 0.4649, 0.7112], ["Sc", "1a", 0.8914, 0.1789, 0.3511], ["Nb", "1a", 0.0995, 0.5815, 0.2858], ["Nb", "1a", 0.3928, 0.6759, 0.8419], ["Nb", "1a", 0.6062, 0.0791, 0.7762], ["O", "1a", 0.0194, 0.2416, 0.7842], ["O", "1a", 0.0208, 0.3498, 0.4033], ["O", "1a", 0.0982, 0.1642, 0.1095], ["O", "1a", 0.1123, 0.9897, 0.4583], ["O", "1a", 0.1904, 0.8041, 0.1544], ["O", "1a", 0.2032, 0.8935, 0.7818], ["O", "1a", 0.2502, 0.5063, 0.0333], ["O", "1a", 0.2794, 0.5882, 0.6887], ["O", "1a", 0.3298, 0.4332, 0.3643], ["O", "1a", 0.3787, 0.2137, 0.6912], ["O", "1a", 0.4371, 0.0641, 0.3713], ["O", "1a", 0.4749, 0.1511, 0.0073], ["O", "1a", 0.52, 0.7443, 0.285], ["O", "1a", 0.5157, 0.8382, 0.8952], ["O", "1a", 0.588, 0.6626, 0.6169], ["O", "1a", 0.6056, 0.4887, 0.9466], ["O", "1a", 0.6918, 0.3027, 0.6441], ["O", "1a", 0.6911, 0.4024, 0.2686], ["O", "1a", 0.742, 0.9841, 0.5552], ["O", "1a", 0.7774, 0.0793, 0.1919], ["O", "1a", 0.8303, 0.9384, 0.8685], ["O", "1a", 0.8809, 0.7072, 0.1903], ["O", "1a", 0.9333, 0.5636, 0.8676], ["O", "1a", 0.9698, 0.6586, 0.5079]], "relaxed_in": "r²SCAN", "starting_structure": "a calculated one from the Materials Project"}, "ground_state": {"method": "r²SCAN", "program": "dft", "energy_above_hull_meV_per_atom": 8, "magnetic_order": "none"}, "notes_on_the_results": {"notes": ["The bands have a gap of 3.72 eV, against a gap of 3.73 eV without spin–orbit coupling.", "Within 0.3 eV of their top, the valence bands have maxima at Γ (one valley), at Γ (one valley, 0.07 eV lower), at the zone-boundary point k = (0.5, 0, 0) (one valley, 0.20 eV lower), at the zone-boundary point k = (0, 0.5, 0) (one valley, 0.20 eV lower) and further off at other points. Here k is in the reciprocal axes of the conventional cell. Valleys with a barrier of under 15 meV between them count as one.", "The highest power factor is sought among the dopings of 10¹⁷ to 10²¹ per cm³ that give the coefficient the carriers' own sign, and leave the Fermi level within 0.5 eV of the gap. At 900 K it is still rising at one of those limits."]}, "run_times": {"this_property": ["r²SCAN+SOC single point with band energies, 2 runs (38 atoms, 3×3×3 k-mesh): 3.0 min (bands at 52 k-points) and 3.8 min (bands at 72 k-points) on 16 vCPUs (Intel Xeon).", "BoltzTraP2, band interpolation and Boltzmann transport (38 atoms, 62 bands, 84 irreducible k-points): 9 s on 4 vCPUs (Intel Xeon).", "BoltzTraP2, band interpolation and search for valleys (38 atoms, 62 bands, 84 irreducible k-points): 2 s on 4 vCPUs (Intel Xeon).", "Together these used 1.8 vCPU-hours."]}}